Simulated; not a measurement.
{"property": "capture of carriers at a defect's level", "host": "diamond", "formula": "C", "space_group": "Fd-3m", "defect": "W on a site of C", "symbol": "W_C", "level": "(+2/+1)", "series": ["Capture at the levels of W_C in diamond", "Capture at the (+2/+1) level of W_C in diamond, alone and with a neighbouring defect", "Capture at the (+2/+1) level of defects on a site of C in diamond", "Capture at the (+2/+1) level of W on a group-IV site, in several hosts"], "method": "Every value is calculated by DFT, and not measured, in our plane-wave PAW DFT code. Each is under its method's name: the screened hybrid HSE06; DD-r²SCAN, which is r²SCAN with a share of 1/ε∞ = 0.173 of unscreened exact exchange; the middle-range hybrid HISS; or plain r²SCAN, whose gap is too narrow. The cell has 216 sites, on r²SCAN's lattice, with a shifted 2×2×2 k-mesh and smooth cutoffs centred on 390 eV (HSE06, DD-r²SCAN, HISS and r²SCAN). Each charge's start came from a search of many sites, shapes and spins in r²SCAN and HSE06. HSE06 relaxed those starts. To find two states that a downhill path joins, one charge's structure is then given the other charge and relaxed. Each method relaxed both states at those spins, and followed each along the line through the minima, with closed shells kept unpolarised. Lower electronic states were searched for at both minima's structures, and not at the other points. The points take a looser SCF tolerance than the default, which moved a test's energy by under 0.2 meV. Where the carrier leaves its orbital on the defect, the difference of the two curves is extended as a straight line. Levels have Kumagai and Oba's correction (Phys. Rev. B 89, 195205), and count from that method's own band edges. Cross-sections follow Alkauskas, Yan and Van de Walle (Phys. Rev. B 90, 075202), on each method's anharmonic curves. All take HSE06's electron–phonon coupling with the bands within 26 meV of the edge, uncorrected for the cell's charge, and a point charge's Sommerfeld factor at HSE06's harmonic mean mass. That analysis is by our own code. There is no spin–orbit coupling, dispersion term, vibrational entropy or narrowing of the gap by vibrations.", "lab_check": {"result": "This kind missed most of the marks that were set before it was compared with measurements. Only its levels passed. The figures are HSE06's, mostly for Si, Ge and GaN, and no gate oxide or silicon nitride was checked.", "levels": "Passed in HSE06 and DD-r²SCAN, and missed in the other two. 55 of 57 were found, and missed by 0.13 eV on average (10% of the gap), and by up to 0.67. DD-r²SCAN's missed by 0.13, HISS's by 0.18 and r²SCAN's by 0.28. Differences within a host missed by 0.14 eV, which is 90% of their mean size, though those over 0.2 eV had the right sign in 93% of pairs. The only three in oxides (Ga₂O₃ and ZnO) were all about 0.4 eV too shallow (34 to 71% of their depth). HSE06's gaps of GaN and AlN are 8% too narrow, and the other hybrids' 5 to 16% too wide. Oxides' gaps may be further off.", "relaxation_energies": "Missed. 20 were too large by 0.17 eV on average (53% of the measured mean), as an offset and not a factor, and the other hybrids' were larger still. In GaN about 0.07 eV of that comes from how the measured ones are defined. Changes within a host were good to 28%, and those over 0.1 eV had the right sign in 96% of pairs. Ten phonon energies were 37% too low, largely as they leave out the ions beyond the cell.", "light": "Missed. All 16 energies were too low, by 0.45 eV on average (17%; DD-r²SCAN's missed by 12% and HISS's by 11%) and by up to 1.3 in ZnO, though changes over 0.2 eV within a host all had the right sign. Ten widths in GaN were within 11% on average, but their order was unreliable.", "cross_sections": "Missed badly. 30 of 44 got a value. The 16 that release under three times their relaxation energy were off by a median factor of 10, and by up to 10⁵. The other 14 were off by a median factor of about 6,000, and by up to 10¹⁰ or more, nearly all too low, as were all 7 at attractive centres.", "barriers": "Missed. The cross-sections' own had a value for only 11, which missed by 0.02 eV on average, or as much as their size. Of the 16 classical barriers on the curves, 8 were under 0.1 eV, and the rest were 0.12 to 2.3 eV. So a high barrier or a small cross-section here doesn't show that the real capture is slow."}, "known_error": "A random sample, of 69 levels of 25 defects, was repeated in HSE06 in a cell about twice as large, at one k-point. In gaps over 2 eV the levels moved by 0.3% of the gap on average, the relaxation energies by 1.5% of their mean and the barriers by 5% of theirs. In narrower gaps those were 1.3%, 7% and 27%, the last mostly in a few cases. Cross-sections typically moved under twofold, but at worst by over 10⁵ (in Ge). By the later, fuller set of those repeats, about one in nine distances between the minima, and one in seven Huang–Rhys factors, moved by 10% or more. Searching 26 crossings in all coordinates changed their barriers by about 20% of their mean, and lowered 5 by over 0.1 eV. In a small cell, VASP's HSE06 repeated 172 sums of the two relaxation energies to 0.3% of their mean in the wider gaps, and to 0.5% in the narrower. In one more it ended in another electronic state, and was 55% higher. A barrier that rests on an extended curve is rough. Searching 47 defects again, with three times the random moves, found a state that was over 0.1 eV lower at 5 of their 154 stable charges (3%), all in oxides.", "definitions": "Q is the mass-weighted distance along the straight line from the higher charge's minimum (x = 0) to the lower's (x = 1). A charge's relaxation energy is its energy at the other's structure above its own minimum. Its phonon energy is from the cell's curvature along Q about that minimum, and its Huang–Rhys factor counts the phonons in its relaxation. A barrier on the curves is the least classical energy at which the two states meet, with the carrier at its band's edge. Tunnelling or a crossing off the line can make a real activation energy far lower, and a repulsive centre's field adds to it. Marcus's is (released − λ)²/4λ, for the mean relaxation energy λ, where the two are within twofold. A capture is inverted if it releases more than the final charge's relaxation energy. Light's energies are vertical ones, between the level and that band's edge. They're given where they lie in the gap and both charges keep the carrier on the defect, and don't show that it glows. A width is at half height, for a Gaussian. It takes one vibration along the line for all those in the cell, and so is narrower than they would give wherever soft and stiff ones both take part. A cross-section is for direct capture by many phonons alone, into one final structure, and is the coefficient over √(3kT/m), with the density-of-states mass. It leaves out capture through excited or hydrogen-like states, other vibrations, Auger capture and light, so a real one can be far larger. The carrier is taken to be in its band, though many oxides trap holes by themselves. A host's atom between the sites, with an empty site beside it, has sometimes just swung aside by about 1 Å, with its bonds whole. A small v is a vacancy.", "notes_with_values_in_HSE06_unless_they_name_another_method": ["Some of these results are doubtful; see the notes after them."], "band_gap_eV": {"HSE06": 5.29, "DD-r²SCAN": 5.59, "HISS": 6.02, "r²SCAN": 4.36}, "level_above_valence_band_eV": {"HSE06": 0.42, "DD-r²SCAN": 0.46, "HISS": 0.59, "r²SCAN": -0.02}, "distance_between_the_minima_u½Å": {"HSE06": 7.16, "DD-r²SCAN": 7.16, "HISS": 7.13, "r²SCAN": 7.15}, "longest_move_of_an_atom_Å": {"HSE06": 0.5, "DD-r²SCAN": 0.5, "HISS": 0.5, "r²SCAN": 0.5}, "states": [{"charge": 2, "net_spin_μB": 0, "structure_in_HSE06": "One W lies 0.53 Å from a 4-fold site of C, with 12 C at 1.82 to 2.68 Å. Only an atom's twelve nearest neighbours are counted, and others may be as near as the last.", "relaxation_energy_eV": {"HSE06": 0.91, "DD-r²SCAN": 0.87, "HISS": 0.89, "r²SCAN": 0.81}, "phonon_energy_meV": {"HSE06": 31, "DD-r²SCAN": 31, "HISS": 31, "r²SCAN": 31}, "Huang_Rhys_factor": {"HSE06": 29.0, "DD-r²SCAN": 28.0, "HISS": 29.0, "r²SCAN": 27.0}}, {"charge": 1, "net_spin_μB": 1, "structure_in_HSE06": "One W lies on a 4-fold site of C, with 12 C at 1.86 to 2.60 Å. Only an atom's twelve nearest neighbours are counted, and others may be as near as the last.", "relaxation_energy_eV": {"HSE06": 0.86, "DD-r²SCAN": 0.91, "HISS": 0.94, "r²SCAN": 0.87}, "phonon_energy_meV": {"HSE06": 22, "DD-r²SCAN": 23, "HISS": 23, "r²SCAN": 23}, "Huang_Rhys_factor": {"HSE06": 39.0, "DD-r²SCAN": 40.0, "HISS": 42.0, "r²SCAN": 39.0}}], "electron_capture": {"reaction": "W_C(+2) + e⁻ → W_C(+1)", "centre": "attractive", "energy_released_eV": {"HSE06": 4.88, "DD-r²SCAN": 5.13, "HISS": 5.43, "r²SCAN": 4.38}, "barrier_on_the_curves_eV": {"HSE06": "not found, as the level stops moving", "DD-r²SCAN": "not found, as the level stops moving", "HISS": "not found, as the level stops moving", "r²SCAN": "not found, as the level stops moving"}, "Marcus's_barrier_eV": {"HSE06": "over 2.5", "DD-r²SCAN": "over 2.5", "HISS": "over 2.5", "r²SCAN": "over 2.5"}, "emitted_light_eV": {"HSE06": 4.02, "DD-r²SCAN": 4.22, "HISS": 4.49, "r²SCAN": 3.51}, "its_width_at_0_K_eV": {"HSE06": 0.16, "DD-r²SCAN": 0.17, "HISS": 0.18, "r²SCAN": 0.16}, "no_cross_section": "The curves give none."}, "hole_capture": {"reaction": "W_C(+1) + h⁺ → W_C(+2)", "centre": "repulsive", "energy_released_eV": {"HSE06": 0.42, "DD-r²SCAN": 0.46, "HISS": 0.59, "r²SCAN": -0.02}, "Marcus's_barrier_eV": {"HSE06": 0.06, "DD-r²SCAN": 0.05, "HISS": 0.03, "r²SCAN": 0.22}, "absorbed_light_that_frees_the_carrier_eV": {"HSE06": 1.28, "DD-r²SCAN": 1.36, "HISS": 1.53, "r²SCAN": 0.85}, "direct_multiphonon_cross_section_at_300_K_cm²": {"HSE06": 2.1e-23, "DD-r²SCAN": 3.5e-23, "HISS": 4.9e-22, "r²SCAN": "under 1e-24"}, "its_range_among_the_hybrids_in_decades": 1.4, "in_HSE06": {"coupling_eV_per_u½Å": 0.02, "coupling_taken_at": "W_C(+2)", "Sommerfeld_factor_at_300_K": 0.00097, "coefficient_at_300_K_cm³_per_s": 3.1e-16, "cross_section_cm²": {"150 K": "under 1e-24", "450 K": 3.4e-21}, "its_activation_energy_near_300_K_eV": 0.39}}, "agreement_between_methods": {"the_level_lies": {"in the gap's lower half": "HSE06, DD-r²SCAN and HISS", "outside the gap": "r²SCAN"}, "the_electron's_capture_is": {"inverted": "HSE06, DD-r²SCAN, HISS and r²SCAN"}, "the_hole's_capture_is": {"not inverted": "HSE06, DD-r²SCAN, HISS and r²SCAN"}, "range_of_λ_among_the_hybrids_as_percent_of_its_mean": 3}, "atoms_in_HSE06": {"orbital_that_takes_the_carrier": "By Löwdin's projections at x = 0.4 and one k-point, which can make like atoms differ, it has 71% on W1 (mostly d), and 1% on the half of the atoms that is furthest from the defect.", "bonds_and_near_distances_that_change_most_Å_from_+2_to_+1": ["C10–W1 2.531 → 2.980", "C8–W1 2.531 → 2.965", "C9–W1 2.531 → 2.964", "C7–W1 2.175 → 2.603", "C6–W1 2.175 → 2.603", "C5–W1 2.175 → 2.573"], "columns": "atom | place at x = 0, in Å from the defect's middle | move to x = 1, in Å | moments at x = 0 and 1, in μB", "nearest_atoms": ["W1 | 0.00 0.00 0.00 | 0.29 -0.29 -0.29 | 0.00 0.68", "C1 | 1.50 0.72 0.72 | -0.12 0.05 0.05 | 0.00 0.02", "C2 | -0.72 -1.50 0.72 | -0.08 0.15 0.05 | 0.00 0.02", "C3 | -0.72 0.72 -1.50 | -0.08 0.05 0.15 | 0.00 0.02", "C4 | 1.21 -1.21 -1.21 | 0.17 -0.14 -0.14 | 0.00 0.02", "C5 | 0.34 1.52 1.52 | -0.04 0.01 0.01 | 0.00 0.01", "C6 | -1.52 1.52 -0.34 | -0.04 0.03 0.04 | 0.00 0.02", "C7 | -1.52 -0.34 1.52 | -0.04 0.04 0.03 | 0.00 0.02", "C8 | -0.57 0.57 2.40 | -0.03 0.03 0.00 | 0.00 0.00", "C9 | -0.57 2.40 0.57 | -0.03 0.00 0.03 | 0.00 0.00", "C10 | -2.40 0.57 0.57 | -0.01 0.03 0.03 | 0.00 0.00"]}, "curves_in_HSE06": {"columns": "x | Q in u½Å | the cell's energy in eV above its own minimum, of W_C(+2) | of W_C(+1). Brackets mark a point that the curve leaves out, as one charge's electrons are changing their state there or before it, and a dash one that wasn't obtained.", "points": ["-0.57 | -4.07 | 2.607 | (3.434)", "-0.43 | -3.07 | 1.413 | 2.397", "-0.29 | -2.09 | 0.617 | 1.696", "-0.18 | -1.28 | 0.219 | 1.294", "0.00 | 0.00 | 0.000 | 0.860", "0.20 | 1.43 | 0.198 | 0.570", "0.40 | 2.86 | 0.592 | 0.412", "0.60 | 4.30 | 0.877 | 0.269", "0.80 | 5.73 | 0.927 | 0.096", "1.00 | 7.16 | 0.913 | 0.000", "1.26 | 9.04 | 1.214 | 0.268", "1.38 | 9.91 | 1.578 | 0.618", "1.56 | 11.15 | 2.411 | 1.420", "1.73 | 12.38 | 3.651 | 2.620"]}, "host_crystal": {"primitive_cell_Å": ["0.0000 1.7799 -1.7799", "-1.7799 -1.7799 0.0000", "0.0000 1.7799 1.7799"], "supercell_matrix": [[-3, 0, 3], [-3, 0, -3], [-3, -6, -3]], "nearest_image_Å": 10.7, "means_over_directions_in_r²SCAN": {"optical_permittivity": 5.78, "static_permittivity": 5.78}, "masses_of_one_band_and_valley_in_HSE06": {"electron": {"density_of_states": 0.48, "harmonic_mean": 0.37}, "hole": {"density_of_states": 0.61, "harmonic_mean": 0.33}}}, "notes_on_the_results": {"notes_with_values_in_HSE06_unless_they_name_another_method": ["In HSE06, DD-r²SCAN, HISS and r²SCAN the level stops moving along the line before it reaches the conduction band. An excited state, which an extended curve may follow, or other motions could still take it there, so this doesn't show that electrons are captured slowly.", "In r²SCAN the level lies outside the gap, so one of the two charges would give up its carrier to a band."]}, "run_times": ["HSE06 relaxation and search for lower electronic states in our DFT code, 3 runs (216 atoms): 26 to 36 s each on one H100.", "HSE06 in our DFT code: both charges' relaxations, the points of both curves, and the searches for lower electronic states (216 atoms): 268 s on one H100.", "HSE06 relaxation of the perfect supercell, and band edges in the primitive cell, in our DFT code (216 atoms): 9 s on one H200.", "HSE06 electron–phonon couplings with the band edges in our DFT code (216 atoms): 119 s on one H100.", "DD-r²SCAN in our DFT code: both charges' relaxations, the points of both curves, and the searches for lower electronic states (216 atoms): 250 s on one H100.", "DD-r²SCAN relaxation of the perfect supercell, and band edges in the primitive cell, in our DFT code (216 atoms): 15 s on one H200.", "HISS in our DFT code: both charges' relaxations, the points of both curves, and the searches for lower electronic states (216 atoms): 336 s on one H100.", "HISS relaxation of the perfect supercell, and band edges in the primitive cell, in our DFT code (216 atoms): 27 s on one H200.", "r²SCAN in our DFT code: both charges' relaxations, the points of both curves, and the searches for lower electronic states (216 atoms): 1,303 s on 32 vCPUs (AMD EPYC 9755).", "r²SCAN relaxation of the perfect supercell, and band edges in the primitive cell, in our DFT code (216 atoms): 27 s on 32 vCPUs (Intel Xeon)."]}